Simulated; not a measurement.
{"formula": "ZrCl", "space_group": "P-3m1", "property": "electric field gradients and quadrupole couplings", "method": {"name": "r²SCAN+rVV10", "program": "dft", "known_error": "In our tests on 74 crystals, none a known magnet or with a U, 83 quadrupole couplings lay typically 10% from the measured ones, but small ones can be far off, and in four salts with nearly degenerate d orbitals Fe's Mössbauer splittings were mostly 1.6 to 3 times too large."}, "notes": ["The gradients are for atoms at rest. Vzz is the tensor's principal value of largest size. A coupling is the size of eQVzz/h, for the isotope's tabulated quadrupole moment Q (Stone, IAEA, INDC(NDS)-0833, 2021).", "The gradients are those of the magnetic state, whose order, uneven filling of the orbitals or slight distortion can give a site a gradient or an asymmetry that the structure's symmetry forbids. Where it makes a site's atoms differ, the largest is given. An NQR line leaves out the hyperfine field of that order, which would split it.", "The remaining notes are on the crystal's structure and ground state.", "Without a U, r²SCAN+rVV10 can turn an insulating oxide or halide with moments into a metal.", "r²SCAN+rVV10 can give a metal moments that are too large, or that the real one lacks, and can choose the wrong order."], "caution": "Some of these results are doubtful; see the notes after them.", "values": {"sites": {"Zr": {"Vzz_1e21_V_per_m2": -4.87, "asymmetry": 0.0, "isotope": "91Zr", "quadrupole_coupling_size_MHz": 20.7, "highest_NQR_line_MHz": 6.22}, "Cl": {"Vzz_1e21_V_per_m2": 1.61, "asymmetry": 0.0, "Vzz_axis": "along c", "isotope": "35Cl", "quadrupole_coupling_size_MHz": 3.19, "highest_NQR_line_MHz": 1.59}}}, "structure": {"cell": {"a": 3.334, "c": 9.194}, "sites": [["Zr", "2d", "1/3", "2/3", 0.1363], ["Cl", "2d", "1/3", "2/3", 0.6683]], "relaxed_in": "r²SCAN+rVV10", "starting_structure": "a calculated one from the Materials Project"}, "ground_state": {"method": "r²SCAN+rVV10", "program": "dft", "energy_above_hull_meV_per_atom": 74, "magnetic_order": "ferromagnetic", "kind_of_order_is_decided_in_this_method": false}, "notes_on_the_results": {"notes": ["By Löwdin's projections, Cl's p orbital along the axis of Vzz holds 1.78 electrons, and the two across it 1.79 each on average. These counts move charge from anions to cations, so they compare only between sites with like neighbours, and to about 0.03 electron. In our tests an imbalance of under 0.2 electron followed the gradient poorly.", "At Zr, a coarser mesh of k-points may change the gradient by up to a quarter, or by 0.04 × 10²¹ V/m² where it is small.", "The remaining notes are on the crystal's structure and ground state.", "The crystal lies 74 meV per atom above another structure of this formula, one from the Materials Project in space group R-3m.", "The magnetic order is undecided, since the lowest states are too close to rank with confidence."]}, "run_times": {"this_property": ["r²SCAN+rVV10 single point with electric field gradients, 2 runs (4 atoms, spin-polarised): 36 s (4,608 k-points) and 77 s (11,979 k-points) on 16 vCPUs (AMD EPYC).", "r²SCAN+rVV10 single point (4 atoms, 3,087 k-points, spin-polarised): 28 s on 16 vCPUs (AMD EPYC).", "Together these used 38 vCPU-minutes."]}}